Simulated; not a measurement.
{"formula": "MnNi2Al3", "space_group": "P4/mmm", "property": "surface energy and work function", "of": {"face": "(1 0 0)", "terminations": ["MnNi2, with 3 Al at 1.42 Å beneath it as cut", "3 Al, with MnNi2 at 1.41 Å beneath it as cut"]}, "method": {"name": "r²SCAN on a slab", "program": "dft", "known_error": "In our r²SCAN tests on four faces of Fe and Ni, work functions were 0.25 to 1.0 eV too low, and Fe's mean surface energy matched measurement; other magnets' are untested."}, "notes": ["The slab was started in the crystal's magnetic order, and no other was tried at the face.", "The surface stress is rough: in our test on one face of a metal, it went from 0.8 to 1.9 N/m with the mesh and the thickness.", "The moments are sizes, for each element's outermost atoms, however deep those lie. Each is within a sphere whose radius is about 0.4 of its atom's shortest bond, so a change in that bond at the face changes the value by that alone.", "The slab's two sides differ, so its energy and stress are their means, and any pair of numbers is in the order of the terminations.", "The slab is bare and stoichiometric. A learned potential (PET-OMat) chose its cut and starting positions, from which r²SCAN relaxed it, with its middle held. A reconstruction may have been missed, and no other thickness was tried.", "The remaining notes are on the crystal's structure and ground state.", "r²SCAN can give a metal moments that are too large, or that the real one lacks, and can choose the wrong order."], "caution": "The crystal's structure or ground state is in some doubt; see the notes after the results.", "values": {"mean_surface_energy_J_per_m2": 2.31, "work_function_eV": [4.35, 3.93], "mean_tensile_surface_stress_averaged_over_directions_N_per_m": 2.2, "outer_atoms_move_out_from_slab_middle_A": [{"Mn": 0.07, "Ni": -0.07}, {"Al": -0.05}], "moment_within_spheres_of_topmost_atoms_μB": [{"Mn": 3.98}, {"Mn": 3.11}], "their_moment_within_spheres_in_the_crystal_μB": [{"Mn": 3.11}, {"Mn": 3.11}]}, "structure": {"cell": {"a": 2.83, "c": 9.317}, "sites": [["Mn", "1a", 0, 0, 0], ["Ni", "2g", 0, 0, 0.3445], ["Al", "1d", 0.5, 0.5, 0.5], ["Al", "2h", 0.5, 0.5, 0.1869]], "relaxed_in": "r²SCAN", "starting_structure": "a calculated one from the Alexandria database", "slab": {"atoms": 24, "thickness_A": 11.3, "surface_cell": {"a": 2.83, "b": 9.32, "gamma": 90.0}}}, "ground_state": {"method": "r²SCAN", "program": "dft", "energy_above_hull_meV_per_atom": 8, "magnetic_order": "ferromagnetic", "kind_of_order_is_decided_in_this_method": false}, "notes_on_the_results": {"notes": ["The cut breaks 30.3 Ni–Al (2.47 to 2.48 Å), 15.2 Mn–Al (2.65 Å), 11.4 Al–Al (2.83 Å), 7.6 Ni–Ni (2.83 Å) and 3.8 Mn–Mn (2.83 Å) bonds per nm², for the two new faces together.", "Another cut of this face gives 2.28 J/m².", "Another cut of this face gives 2.23 J/m².", "The remaining notes are on the crystal's structure and ground state.", "The magnetic order is undecided, since the lowest states are too close to rank with confidence."]}, "run_times": {"this_property": ["The learned potential PET-OMat, first guess at the structure, which DFT may not use (6 atoms): 8 s on 4 vCPUs (AMD EPYC).", "The learned potential PET-OMat, screening and relaxations of candidate slabs, 3 runs (at most 96 atoms): from 23 s (1 face) to 2.5 min (14 faces) on 16 vCPUs (AMD EPYC), summing to 3.9 min.", "r²SCAN relaxation in a fixed cell, 6 runs (spin-polarised, cell with vacuum): from 22 s (12 atoms, 169 k-points, 4 steps) to 4.3 min (48 atoms, 26 k-points, 5 steps) on 16 vCPUs (Intel Xeon), summing to 9.0 min.", "r²SCAN single point, 10 runs (spin-polarised): from 10 s (6 atoms, 2,760 k-points) to 2.0 min (48 atoms, 60 k-points, cell with vacuum) on 16 vCPUs, summing to 7.5 min.", "Together these used 5.4 vCPU-hours.", "These runs were for 6 cuts of its faces together."]}}